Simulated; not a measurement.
{"formula": "KAl3(SO4)2(OH)6", "space_group": "R-3m", "property": "sound speeds, the Debye temperature, and rough estimates of the thermal conductivity", "method": {"name": "Christoffel's equation for sound, starting from the crystal as relaxed in vdW-DF-cx", "program": "VASP 6.6.1", "run_in": "vdW-DF-cx", "by_quantity": ["Debye temperature, longitudinal speed of sound, transverse speed of sound: vdW-DF-cx, from the elastic constants"], "in_general": "The elastic constants, from strained cells in the ground state's own method, give the speeds and the Debye temperature. Cahill's model gives the conductivity of a glass, and Slack's formula a rough one for the crystal, with no scattering calculated and the anharmonicity guessed from Poisson's ratio. In our test on 51 measured crystals, with r²SCAN's elastic constants, Slack's was typically off by a factor of 2.6, either way. The ground state's own program gives the stresses. Our own scripts fit the elastic constants to them, and apply the published formulas."}, "structure": {"cell": {"a": 7.019, "c": 17.108}, "sites": [["K", "3a", 0, 0, 0], ["Al", "9d", 0.5, 0, 0.5], ["H", "18h", 0.1358, 0.8642, 0.554], ["S", "6c", 0, 0, 0.3054], ["O", "6c", 0, 0, 0.3915], ["O", "18h", 0.1159, 0.8841, 0.7241], ["O", "18h", 0.1262, 0.8738, 0.1399]], "relaxed_in": "vdW-DF-cx", "starting_structure": "a measured one from the Crystallography Open Database"}, "values": {"longitudinal_sound_speed_of_a_polycrystal_in_km/s": 6.85, "shear_sound_speed_of_a_polycrystal_in_km/s": 4.31, "Debye_mean_of_the_sound_speeds_in_km/s": 4.66, "highest_sound_speed_in_any_direction_in_km/s": 8.1, "lowest_sound_speed_in_any_direction_in_km/s": 3.79, "acoustic_impedance_of_a_polycrystal_in_MRayl": 19.4, "Debye_temperature_from_the_elastic_constants_in_K": 658, "least_lattice_thermal_conductivity_at_300_K_by_Cahill's_model_in_W/(m_K)": 1.5, "lattice_thermal_conductivity_at_300_K_by_Slack's_formula_in_W/(m_K)": 8.7}, "notes_on_the_results": {"notes": ["Sound, from the elastic constants by VASP's vdW-DF-cx: in a polycrystal 6.85 km/s lengthwise and 4.31 in shear, from a bulk modulus of 62.5 GPa, a shear modulus of 52.6 GPa and a density of 2.83 g/cm³. Its acoustic impedance is 19.4 MRayl.", "The three waves' speeds in km/s are 8.09, 4.99 and 4.00 along a; 5.00, 4.04 and 4.04 along c. Over all directions they range from 3.79 to 8.10.", "Debye temperature: 658 K, from a mean speed of 4.66 km/s, which is over the single crystal's directions and weights the slowest waves most.", "Cahill's model gives 1.50 W/(m K) at 300 K for the conductivity that its lattice would have as a glass, which is roughly the least that it could have.", "Slack's formula gives 8.7 W/(m K) at 300 K, for 26 atoms in the primitive cell and a Grüneisen parameter of 1.18, which is only guessed from Poisson's ratio, 0.17. No scattering of phonons was calculated."]}, "run_times": {"this_calculation": ["The learned potential PET-OMat, finite-difference Hessian to precondition DFT's relaxation, 5 runs (26 atoms): 14 to 16 s each on 4 vCPUs (AMD EPYC), summing to 74 s.", "VASP, vdW-DF-cx relaxation in a fixed cell for the elastic constants, 5 runs (26 atoms, 80 k-points): from 98 s (2 steps) to 5.6 min (4 steps) on 32 vCPUs, summing to 20 min.", "Together these used 11 vCPU-hours."]}}